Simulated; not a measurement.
{"formula": "CrPt6Al", "space_group": "P4/mmm", "property": "magnetic moments under pressure", "method": {"name": "r²SCAN, from cells of slightly less and more volume with the shape and atoms relaxed, at 0 K", "program": "dft", "known_error": "In our tests of r²SCAN on three strongly magnetic metals, the net moment's fall with pressure was within 12% of the measured one in two of them, but three times too small in YFe₂, and in 29 crystals whose d ln m/d ln V was 1 or more, another meta-GGA found no magnetic order in half, and typically differed by a factor of two in the rest."}, "notes": ["The values leave out spin–orbit coupling.", "The remaining notes are on the crystal's structure and ground state.", "r²SCAN puts the magnetic metals Cr, Fe and Co too low in energy beside many of their compounds, so one that has been made can seem unstable, most of all where that element is among its competing phases.", "r²SCAN can give a metal moments that are too large, or that the real one lacks, and can choose the wrong order."], "values": {"log_moment_slope_with_log_volume": 0.87, "hydrostatic_bulk_modulus_GPa": 241}, "structure": {"cell": {"a": 3.897, "c": 7.786}, "sites": [["Cr", "1a", 0, 0, 0], ["Pt", "1c", 0.5, 0.5, 0], ["Pt", "1d", 0.5, 0.5, 0.5], ["Pt", "4i", 0, 0.5, 0.2518], ["Al", "1b", 0, 0, 0.5]], "relaxed_in": "r²SCAN", "starting_structure": "a calculated one, made by putting other elements into a structure from the Materials Project or the Crystallography Open Database and relaxing it with the learned potential PET-OMat"}, "ground_state": {"method": "r²SCAN", "program": "dft", "energy_above_hull_meV_per_atom": 17, "magnetic_order": "ferromagnetic"}, "notes_on_the_results": {"notes": ["With 2% less and more volume (steps of 0.02 in ln V), and the shape and atoms relaxed, in the same magnetic order, the pressure changes by +5.07 and −4.58 GPa, which is a bulk modulus of 241 GPa. Each 1% of volume changes a by 0.33% and c by 0.33%.", "The integral of the spin density's size, which is 0.49 μB per atom, changes by −1.73% when squeezed and by +1.77% when stretched, so d ln m/d ln V is 0.87. The net moment changes by −0.022 and +0.009 μB per formula unit."]}, "run_times": {"this_property": ["r²SCAN relaxation in a fixed cell, 7 runs (8 atoms, 810 k-points, spin-polarised): from 8 s (1 step) to 24 s (3 steps) on 16 vCPUs, summing to 1.9 min."]}}